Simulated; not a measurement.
{"series": "Capture at the levels of N_Ge–Sn_Ge in germanium", "what_changes": "the charge", "about": "These values are gathered from the members' own records, and the series may have further members that aren't given here. A pair of members is compared in the methods that have both. The methods disagree on it if two put it in opposite orders, each by more than any stated margin, and it's otherwise too close to tell if one is within that margin. Signs are counted likewise. A percentage is null where the mean size is within the margin. Agreement between methods doesn't show that they're right.", "quantities": [{"quantity": "the level above the valence band, in eV", "methods_and_checks": ["DFT, in supercells of 120 to 224 sites, with the screened hybrid HSE06, r²SCAN with 1/ε∞ of exact exchange (DD-r²SCAN), the middle-range hybrid HISS and plain r²SCAN. Each has its own band edges and its own curves, along the line between the two charges' minima. A small v is a vacancy. HSE06's levels passed their lab check, missing 55 measured ones, mostly in Si, Ge and GaN, by 0.13 eV on average (10% of the gap), while HISS's and r²SCAN's failed it. HSE06's differences within a host missed by 0.14 eV, nearly their own mean size, its only three in oxides were about 0.4 eV too shallow, and no gate oxide or silicon nitride was checked."], "members": [{"member": "(+1/0)", "HISS": 0.59, "r²SCAN": 0.11}, {"member": "(0/-1)", "note": "Its own record has further notes.", "HSE06": 0.48, "DD-r²SCAN": 0.41, "HISS": 0.48, "r²SCAN": 0.33}]}, {"quantity": "the mean of the two charges' relaxation energies, in eV", "methods_and_checks": ["DFT, in supercells of 120 to 224 sites, with the screened hybrid HSE06, r²SCAN with 1/ε∞ of exact exchange (DD-r²SCAN), the middle-range hybrid HISS and plain r²SCAN. Each has its own band edges and its own curves, along the line between the two charges' minima. A small v is a vacancy. These missed their lab check: 20 in HSE06, mostly in GaN, were too large by 0.17 eV on average (53% of their mean), as an offset and not a factor, though changes within a host were good to 28%."], "members": [{"member": "(+1/0)"}, {"member": "(0/-1)", "note": "Its own record has further notes. HSE06's, DD-r²SCAN's and r²SCAN's rest on an extended curve."}]}, {"quantity": "the classical barrier to capturing a hole, in eV, where the level is in the gap and the curves give one under 2.5", "methods_and_checks": ["DFT, in supercells of 120 to 224 sites, with the screened hybrid HSE06, r²SCAN with 1/ε∞ of exact exchange (DD-r²SCAN), the middle-range hybrid HISS and plain r²SCAN. Each has its own band edges and its own curves, along the line between the two charges' minima. A small v is a vacancy. These missed their lab check: half of 16 in HSE06 were 0.12 to 2.3 eV where the measured activation energy is under 0.09, so a high one doesn't show that the real capture is slow."], "members": [{"member": "(+1/0)", "r²SCAN": 0.05}, {"member": "(0/-1)", "note": "Its own record has further notes. HSE06's, DD-r²SCAN's, HISS's and r²SCAN's rest on an extended curve.", "HSE06": 0.0, "DD-r²SCAN": 0.01}]}]}